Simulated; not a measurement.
{"formula": "Sc3PdC4", "space_group": "Immm", "property": "relaxed structure and formation energy", "method": {"name": "r²SCAN", "program": "dft", "known_error": "On alloys and other crystals with few anions or none in our tests, it missed measured formation enthalpies by 0.05 eV per atom and volumes by 1.5% on average. Its competing phases and elements may have used any of our builds. Put on one zero, their energies agreed within 0.13 meV per atom in nine of ten, but about one magnetic run in fifty ended in another state."}, "notes": ["A learned potential took the relaxation's first steps, and DFT finished it. No distortion of lower symmetry was looked for, except any that an order of spins or orbitals brings, so the crystal may be unstable against one.", "The hull is built from a list of measured and predicted phases of these elements, in the same method. Most of those were relaxed by a learned potential and then loosely by DFT, which in a few left the potential's cell as it was.", "In our tests the cohesive energies of 22 transition metals missed by 0.4 eV per atom on average, and a compound carries its elements' errors in proportion.", "The states at the Fermi level are averaged over about 0.1 eV.", "A label such as Sc1 counts that element's sites, in the structure's order.", "Our list of phases has no other structure of this formula, so none was compared."], "structure": {"cell": {"a": 3.43, "b": 4.505, "c": 12.177}, "sites": [["Sc", "2a", 0, 0, 0], ["Sc", "4j", 0.5, 0, 0.3107], ["Pd", "2c", 0.5, 0.5, 0], ["C", "8l", 0, 0.3397, 0.3707]], "relaxed_in": "r²SCAN", "before_relaxation": {"source": "a calculated one from the Alexandria database", "space_group": "Immm", "cell": {"a": 3.435, "b": 4.532, "c": 12.244}, "sites": [["Sc", "2a", 0, 0, 0], ["Sc", "4j", 0.5, 0, 0.3107], ["Pd", "2c", 0.5, 0.5, 0], ["C", "8l", 0, 0.3405, 0.3709]]}}, "values": {"formation_energy_eV_per_atom": -0.502, "energy_above_hull_meV_per_atom": 75, "cohesive_energy_eV_per_atom": 6.33, "band_gap_eV": 0.0, "states_at_fermi_level_per_eV_per_atom": 0.25, "unenhanced_sommerfeld_coefficient_mJ_per_K2_per_mol_of_atoms": 0.6, "density_g_per_cm3": 5.11, "volume_Å3_per_atom": 11.76, "magnetic_order": "none", "dimensions_of_bonding": 3, "is_polar": false, "nearest_neighbours_Å": {"C–C": 1.44, "Pd–C": 2.2, "Sc–C": 2.32}, "neighbours": {"Sc1": "8 C at 2.44 Å, 4 Pd at 2.83 Å and 6 Sc (4 at 3.22 and 2 at 3.43 Å)", "Sc2": "6 C (2 at 2.32 and 4 at 2.41 Å), 2 Pd at 2.87 Å and 8 Sc (4 at 3.19, 2 at 3.22 and 2 at 3.43 Å)", "Pd": "4 C at 2.20 Å and 8 Sc (4 at 2.83 and 4 at 2.87 Å)", "C": "1 C at 1.44 Å, 1 Pd at 2.20 Å and 5 Sc (1 at 2.32, 2 at 2.41 and 2 at 2.44 Å)"}, "shortest_distances_of_other_pairs_Å": {"Pd–Pd": 3.43}, "lowest_mixture_of_other_formulas": [{"formula": "Sc3C4", "space_group": "P4/mnc", "share_of_atoms": 0.758, "formation_energy_eV_per_atom": -0.554, "structure_is_from": "the Materials Project"}, {"formula": "Sc2Pd5", "space_group": "Pnma", "share_of_atoms": 0.175, "formation_energy_eV_per_atom": -0.899, "structure_is_by_analogy": true}, {"formula": "C", "share_of_atoms": 0.067}], "energy_above_that_mixture_meV_per_atom": 75}, "notes_on_the_results": {"notes": ["Through its 8 C, Sc1 shares faces with 2 Sc, edges with 8 Sc and 4 Pd, and corners with 8 Sc. Through its 6 C, Sc2 shares edges with 10 Sc and 2 Pd, and corners with 4 Sc (Sc–C–Sc 152°) and 2 Pd. Through its 4 C, Pd shares edges with 8 Sc, and corners with 4 Sc.", "The formation energy is relative to hcp Sc (ferromagnetic in r²SCAN, unlike the real metal; the moments lower that metal by about 40 meV per Sc atom), fcc Pd (ferromagnetic in r²SCAN, unlike the real metal; the moments lower that metal by about 10 meV per Pd atom) and graphite.", "The relaxed crystal is itself among the listed phases, one built by analogy with a form of Sc₃NiC₄.", "No lower state came from starting with parallel or opposed spins."]}, "run_times": {"relaxation_and_ground_state": ["The learned potential PET-MAD, first guess at the structure, which DFT may not use (8 atoms): 16 s on 4 vCPUs (AMD EPYC).", "r²SCAN single point, 10 runs: from 6 s (8 atoms, 96 k-points, spin-polarised) to 19 s (16 atoms, 160 k-points, spin-polarised, light settings) on 4 vCPUs (AMD EPYC), summing to 89 s.", "r²SCAN single point, 3 runs (16 atoms, spin-polarised, light settings): from 33 s to 44 s (both of those: 240 k-points) on 16 vCPUs (Intel Xeon), summing to 1.9 min.", "r²SCAN relaxation (8 atoms, 384 k-points, 8 steps): 10 s on 16 vCPUs (Intel Xeon).", "r²SCAN single point with band energies (8 atoms, 480 k-points, bands at 408 k-points): 7 s on 16 vCPUs (Intel Xeon).", "Together these used 42 vCPU-minutes."]}}